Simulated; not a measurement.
{"conductor": "W (bcc)", "boundary": "Σ5 (001) twist boundary", "disorientation_deg": 36.9, "guest": "Si", "series": ["The resistance that guests add to the Σ5 (001) twist boundary of W (bcc)", "The resistance that Si adds to conductors' grain boundaries"], "method": "Landauer transmission at zero bias between two semi-infinite perfect crystals, from plane-wave PAW DFT in our DFT code, in r²SCAN, PBEsol, LAK (the meta-GGA of Lebeda, Aschebrock and Kümmel) and PBEsol+SOC (with spin–orbit coupling), all on one structure. The junction's potential comes from a slab of 151 atoms, with about 15 Å or more of each crystal, k-points that span 38 Å or more, a Gaussian smearing of 0.1 eV and no search for lower electronic states. Each crystal's potential comes from a bulk run of its own. The plane waves fade out smoothly around 330 eV in r²SCAN, 330 eV in PBEsol, 570 eV in LAK and 330 eV in PBEsol+SOC. The conductance per area, G, is averaged over the electrons' energies at 300 K, with the atoms at rest, and is summed over 745 inequivalent k-points in r²SCAN, which the program refined. With G₁ and G₂ the perfect crystals' ballistic conductances, the specific resistance is 1/G − (1/G₁ + 1/G₂)/2, a formula that takes the arriving electrons' directions to be randomised. 1 fΩ m² is 10⁻¹⁵ Ω m². Those sizes and methods are of the cell with 1.99 guests per nm². The clean boundary has the same cutoffs, in its own repeat.", "structure_found_by": "The clean boundary is flat, ordered and at 0 K. 3,122 trials on interatomic potentials, ranked by the learned potential PET-MAD, proposed its forms. r²SCAN relaxed the best in a periodic bicrystal, whose boundaries are about 13 Å apart, and this is the lowest that ended soundly, or the simplest that ties with it. It was then set between two perfect crystals at r²SCAN's lattice, which were held at the offset of that bicrystal's grains, and r²SCAN relaxed the 20 Å between them again, in a slab with about 7 Å or more of each. At 1.0 guests per nm², a learned potential proposed the guest's sites, r²SCAN relaxed 9 of them, and the lowest sound one was taken. Each denser cell starts from that site in a smaller repeat, with no new search, so it needn't be the lowest form at its coverage, and whether it would form wasn't calculated. Every cell was relaxed as a bicrystal with guests at one of its two boundaries, whose grains could part and slide, and then between perfect crystals as the clean one was. The guests are an ordered array, and not a random one. The dilute guest had no moment over 0.1 μB, so no cell has spin.", "tests": "On 15 ordered grain boundaries in 11 conductors, 25 Å of each crystal in the slab changed the resistance by at most 0.5%. Relaxing a region about 10 Å thicker around each of those boundaries changed its resistance by at most 2%. As a second code, SIESTA with TBtrans repeated 200 of our smaller ordered boundaries in PBEsol, on the same structures and by the same formula. Of those, 95 had a guest, and 183 were drawn at random. It gave no result on 2 more. Our DFT code's whole resistance differed from SIESTA's by a median 1.3%, and by at most 20%. In seven null tests, in which the guest was the host's own atom in a shaken supercell, the resistance came within 1.5% of the clean boundary's, and our margin for a real change is twice that. Without the refined run, what the guests add in the main method moved by a median 0.2% of the clean boundary's resistance, and by at most 3%, in 51 cells of 19 cases. A null test at copper's coherent twin was then 3.6% off, so without that run the margin is 7% at a boundary that reflects under a tenth.", "lab_check": "We found no usable measurement of what a known amount of an impurity adds to a boundary's resistance. On elemental metals' clean boundaries this method missed its lab check, as in earlier studies, since real polycrystals resisted up to several times as much.", "the_dilute_site": {"about": "In r²SCAN, PBEsol and RPBE, on r²SCAN's structures, scaled to each method's lattice, at a fixed length and at 0 K. A negative energy favours the boundary over the guest's lowest site in the bulk. In 20 tests, twice the area moved such an energy by about 0.04 eV on average (3 to 6% of the mean size), and by 0.2 eV at most. The lab check above isn't of these energies.", "sort": "in place of W", "distance_from_the_boundary's_plane_A": 0.16, "segregation_energy_eV": {"r²SCAN": -1.63, "PBEsol": -1.41, "RPBE": -1.46}}, "by_coverage": [{"guests_per_nm2": 1.0, "guests'_spacing_along_their_rows_and_between_those_A": [10.0, 10.0], "doubts": ["Some of these results are doubtful; see the notes after them."], "results": {"r²SCAN": {"specific_resistance_fOhm_m2": 1.81, "conductance_per_fOhm_m2": 0.3404, "perfect_crystal's_ballistic_conductance_per_fOhm_m2": 0.884, "percent_of_channels_reflected": 61.5, "percent_that_must_reflect_for_want_of_a_channel_at_the_same_wavevector_of_this_cell": 4.0, "program's_estimate_of_the_k_sum's_error_in_the_conductance_percent": 0.8}, "PBEsol": {"specific_resistance_fOhm_m2": 1.68, "conductance_per_fOhm_m2": 0.3679, "perfect_crystal's_ballistic_conductance_per_fOhm_m2": 0.964, "percent_of_channels_reflected": 61.8, "percent_that_must_reflect_for_want_of_a_channel_at_the_same_wavevector_of_this_cell": 4.0, "program's_estimate_of_the_k_sum's_error_in_the_conductance_percent": 0.6}, "LAK": {"specific_resistance_fOhm_m2": 2.05, "conductance_per_fOhm_m2": 0.3001, "perfect_crystal's_ballistic_conductance_per_fOhm_m2": 0.781, "percent_of_channels_reflected": 61.6, "percent_that_must_reflect_for_want_of_a_channel_at_the_same_wavevector_of_this_cell": 4.0, "program's_estimate_of_the_k_sum's_error_in_the_conductance_percent": 0.8}, "PBEsol+SOC": {"specific_resistance_fOhm_m2": 2.02, "conductance_per_fOhm_m2": 0.3084, "perfect_crystal's_ballistic_conductance_per_fOhm_m2": 0.816, "percent_of_channels_reflected": 62.2, "percent_that_must_reflect_for_want_of_a_channel_at_the_same_wavevector_of_this_cell": 5.0, "program's_estimate_of_the_k_sum's_error_in_the_conductance_percent": 0.8}}, "clean_boundary's_specific_resistance_fOhm_m2": {"r²SCAN": 2.02, "PBEsol": 1.89, "LAK": 2.3, "PBEsol+SOC": 2.25}, "added_resistance_fOhm_m2": {"r²SCAN": -0.21, "PBEsol": -0.21, "LAK": -0.24, "PBEsol+SOC": -0.23}, "added_as_percent_of_the_clean": {"r²SCAN": -10, "PBEsol": -11, "LAK": -11, "PBEsol+SOC": -10}, "agreement": "All 4 methods with a value have it lower the resistance, by 10% to 11%.", "in_r²SCAN": {"guest's_neighbours_within_1.25_times_its_shortest_bonds_A": {"W": [2.62, 2.63, 2.63, 2.66, 2.69, 2.69, 2.74, 2.75, 2.83, 2.94]}, "widening_over_the_clean_boundary_A": 0.0, "grains'_slide_from_the_start_A": 0.04, "largest_change_in_a_distance_under_3.5_A_from_the_start_A": 0.02, "guest's_Bader_charge_e": -0.51}, "notes_on_the_results": {"doubts": ["In r²SCAN and PBEsol and LAK and PBEsol+SOC this cell or the clean one lacks the second, refined self-consistent run, so their difference is less sure.", "In the transmission's longer slab r²SCAN leaves a force of 0.12 eV/Å on a relaxed atom."]}}, {"guests_per_nm2": 1.99, "guests'_spacing_along_their_rows_and_between_those_A": [7.1, 7.1], "doubts": ["Some of these results are doubtful; see the notes after them."], "results": {"r²SCAN": {"specific_resistance_fOhm_m2": 1.65, "conductance_per_fOhm_m2": 0.3589, "perfect_crystal's_ballistic_conductance_per_fOhm_m2": 0.884, "percent_of_channels_reflected": 59.4, "percent_that_must_reflect_for_want_of_a_channel_at_the_same_wavevector_of_this_cell": 8.0, "program's_estimate_of_the_k_sum's_error_in_the_conductance_percent": 0.6}, "PBEsol": {"specific_resistance_fOhm_m2": 1.53, "conductance_per_fOhm_m2": 0.389, "perfect_crystal's_ballistic_conductance_per_fOhm_m2": 0.965, "percent_of_channels_reflected": 59.7, "percent_that_must_reflect_for_want_of_a_channel_at_the_same_wavevector_of_this_cell": 10.0, "program's_estimate_of_the_k_sum's_error_in_the_conductance_percent": 0.7}, "LAK": {"specific_resistance_fOhm_m2": 1.87, "conductance_per_fOhm_m2": 0.3173, "perfect_crystal's_ballistic_conductance_per_fOhm_m2": 0.782, "percent_of_channels_reflected": 59.4, "percent_that_must_reflect_for_want_of_a_channel_at_the_same_wavevector_of_this_cell": 6.0, "program's_estimate_of_the_k_sum's_error_in_the_conductance_percent": 0.9}, "PBEsol+SOC": {"specific_resistance_fOhm_m2": 1.93, "conductance_per_fOhm_m2": 0.3165, "perfect_crystal's_ballistic_conductance_per_fOhm_m2": 0.815, "percent_of_channels_reflected": 61.2, "percent_that_must_reflect_for_want_of_a_channel_at_the_same_wavevector_of_this_cell": 10.0, "program's_estimate_of_the_k_sum's_error_in_the_conductance_percent": 0.6}}, "clean_boundary's_specific_resistance_fOhm_m2": {"r²SCAN": 2.02, "PBEsol": 1.89, "LAK": 2.3, "PBEsol+SOC": 2.25}, "added_resistance_fOhm_m2": {"r²SCAN": -0.36, "PBEsol": -0.36, "LAK": -0.42, "PBEsol+SOC": -0.32}, "added_as_percent_of_the_clean": {"r²SCAN": -18, "PBEsol": -19, "LAK": -18, "PBEsol+SOC": -14}, "agreement": "All 4 methods with a value have it lower the resistance, by 14% to 19%.", "in_r²SCAN": {"guest's_neighbours_within_1.25_times_its_shortest_bonds_A": {"W": [2.61, 2.64, 2.66, 2.67, 2.68, 2.7, 2.73, 2.75, 2.85, 3.01]}, "widening_over_the_clean_boundary_A": 0.0, "grains'_slide_from_the_start_A": 0.26, "largest_change_in_a_distance_under_3.5_A_from_the_start_A": 0.47, "guest's_Bader_charge_e": -0.48}, "notes_on_the_results": {"doubts": ["In r²SCAN and PBEsol and LAK and PBEsol+SOC this cell or the clean one lacks the second, refined self-consistent run, so their difference is less sure.", "In the transmission's longer slab r²SCAN leaves a force of 0.11 eV/Å on a relaxed atom."]}}], "the_boundary": {"about": "In r²SCAN, for the clean boundary in the periodic bicrystal. A bond joins atoms within 3.83 Å. An atom is disturbed if its neighbours lie, as a root mean square, over a tenth of the shortest bond from their places in either grain.", "lattice_constants_A": [3.169, 3.169, 3.169], "energy_J_m2": 3.017, "excess_volume_A3_per_A2": 0.27, "repeat's_area_A2": 50.2, "the_boundary's_plane_is": "no mirror or glide plane", "disturbed_atoms_per_nm2": 43.8, "net_bonds_missing_per_nm2": 10.0, "shortest_distances_A": {"bicrystal": {"W–W": 2.59}, "bulk": {"W–W": 2.74}}}, "structure_at_1.99_guests_per_nm2": {"guest's_place_among_the_atoms_between_counted_from_0": 31, "repeat_in_the_plane_A": [[5.0106, -5.0106, 0.0], [5.0106, 5.0106, 0.0]], "lower_crystal": {"fills_the_heights_below_A": 3.129, "vectors_A": [[3.0064, -1.0021, 0.0], [1.0021, 3.0064, 0.0], [-2.0042, -1.0021, 1.5845]], "atoms_A": [["W", 4.506, 0.999, 5.506]]}, "atoms_between_A": [["W", 6.51, 2.001, 3.916], ["W", 2.5, -0.003, 3.916], ["W", 3.505, 3.004, 3.918], ["W", 4.506, -4.009, 3.918], ["W", 5.509, -1.004, 3.913], ["W", 4.504, 0.998, 5.509], ["W", 5.507, 4.005, 5.503], ["W", 6.51, -3.011, 5.51], ["W", 7.514, -0.006, 5.504], ["W", 3.5, -2.01, 5.502], ["W", 5.51, -1.005, 7.071], ["W", 6.508, 2.001, 7.076], ["W", 4.512, -4.013, 7.08], ["W", 3.504, 2.999, 7.091], ["W", 2.501, -0.002, 7.083], ["W", 3.488, -2.009, 8.658], ["W", 7.538, -0.01, 8.662], ["W", 5.492, 4.002, 8.662], ["W", 6.514, -3.015, 8.686], ["W", 4.499, 0.998, 8.689], ["W", 5.489, -0.985, 10.17], ["W", 6.483, 1.976, 10.205], ["W", 4.578, -3.968, 10.249], ["W", 2.523, 0.003, 10.276], ["W", 3.46, 2.93, 10.308], ["W", 5.479, 3.954, 11.707], ["W", 7.651, 0.064, 11.716], ["W", 3.34, -2.073, 11.785], ["W", 4.879, 0.739, 12.218], ["W", 6.023, -2.184, 12.461], ["W", 2.314, 0.547, 13.026], ["Si", 3.526, 2.937, 13.157], ["W", 4.629, -4.333, 13.703], ["W", 6.053, 2.819, 14.023], ["W", 4.01, -1.258, 14.154], ["W", 6.87, -0.205, 14.173], ["W", 5.987, -2.357, 15.556], ["W", 4.864, 0.813, 15.588], ["W", 1.909, -0.246, 15.626], ["W", 3.943, 3.771, 15.646], ["W", 7.94, 1.76, 15.647], ["W", 4.92, -4.263, 17.163], ["W", 2.921, 1.756, 17.185], ["W", 6.909, -0.256, 17.194], ["W", 5.931, 2.759, 17.195], ["W", 3.947, -1.247, 17.195], ["W", 5.93, -2.261, 18.769], ["W", 4.924, 0.75, 18.771], ["W", 7.931, 1.751, 18.776], ["W", 3.923, 3.758, 18.779], ["W", 1.919, -0.256, 18.779], ["W", 4.924, -4.26, 20.345], ["W", 3.925, -1.253, 20.354], ["W", 2.921, 1.753, 20.349], ["W", 6.93, -0.255, 20.353], ["W", 5.93, 2.752, 20.354], ["W", 3.921, 3.756, 21.941], ["W", 7.932, 1.749, 21.941], ["W", 1.92, -0.256, 21.94], ["W", 5.927, -2.26, 21.938], ["W", 4.926, 0.748, 21.938]], "upper_crystal": {"fills_the_heights_above_A": 22.727, "vectors_A": [[3.0064, 1.0021, 0.0], [-1.0021, 3.0064, 0.0], [-1.0021, -2.0042, 1.5845]], "atoms_A": [["W", 4.925, -4.262, 20.35]]}}, "run_times": ["r²SCAN relaxation between two leads, in our DFT code (101 atoms): 14 s on one H200.", "r²SCAN relaxation of a bicrystal and its third vector, in our DFT code, 4 runs (82 to 164 atoms): 71 to 274 s each on 32 vCPUs (AMD EPYC, AMD EPYC 9755).", "r²SCAN relaxation between two leads, in our DFT code, 2 runs (101 to 202 atoms): 17 to 30 s each on one H100.", "r²SCAN transmission in our DFT code (302 atoms): 627 s on one H100.", "PBEsol transmission in our DFT code (302 atoms): 628 s on one H100.", "LAK transmission in our DFT code, 2 runs (151 to 302 atoms): 289 to 960 s each on one H100.", "PBEsol+SOC transmission in our DFT code, 3 runs (151 to 302 atoms): 1,198 to 5,383 s each on one H100.", "r²SCAN transmission in our DFT code, 2 runs (151 atoms): 2,506 to 3,289 s each on 32 vCPUs (AMD EPYC).", "PBEsol transmission in our DFT code, 2 runs (151 atoms): 3,555 to 3,575 s each on 32 vCPUs (AMD EPYC, Intel Xeon).", "LAK transmission in our DFT code (151 atoms): 3,951 s on 32 vCPUs (AMD EPYC)."]}